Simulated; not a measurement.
{"formula": "Sr2AlNbO6", "space_group": "Fm-3m", "property": "relaxed structure and formation energy", "method": {"name": "r²SCAN", "program": "dft", "known_error": "On oxides and halides in our tests, it missed measured formation enthalpies by 0.07 eV per atom and volumes by 1% on average. Its competing phases and elements may have used any of our builds. Put on one zero, their energies agreed within 0.13 meV per atom in nine of ten, but about one magnetic run in fifty ended in another state."}, "notes": ["A learned potential took the relaxation's first steps, and DFT finished it. No distortion of lower symmetry was looked for, except any that an order of spins or orbitals brings, so the crystal may be unstable against one.", "The hull is built from a list of measured and predicted phases of these elements, in the same method. Most of those were relaxed by a learned potential and then loosely by DFT, which in a few left the potential's cell as it was.", "In our tests the cohesive energies of 22 transition metals missed by 0.4 eV per atom on average, and a compound carries its elements' errors in proportion.", "The formation energy is relative to fcc Sr (ferromagnetic in r²SCAN, unlike the real metal; the moments lower that metal by about 8 meV per Sr atom), fcc Al, bcc Nb and O₂ molecules.", "Our list of phases has no other structure of this formula, so none was compared.", "The relaxed crystal is itself among the listed phases, one from the Materials Project.", "In a wide-gap oxide of Ti, V, Nb, Ta, Mo or W, the gap in r²SCAN is typically 0 to 15% below the measured edge of absorption, by our tests."], "structure": {"cell": {"a": 7.788}, "sites": [["Sr", "8c", 0.25, 0.25, 0.25], ["Al", "4a", 0, 0, 0], ["Nb", "4b", 0.5, 0.5, 0.5], ["O", "24e", 0.2455, 0, 0]], "relaxed_in": "r²SCAN", "before_relaxation": {"source": "a calculated one from the Materials Cloud three-dimensional crystals database, as copied in the data set Massive Atomic Diversity", "space_group": "Fm-3m", "cell": {"a": 7.768}, "sites": [["Sr", "8c", 0.25, 0.25, 0.25], ["Al", "4a", 0, 0, 0], ["Nb", "4b", 0.5, 0.5, 0.5], ["O", "24e", 0.2455, 0, 0]]}}, "values": {"formation_energy_eV_per_atom": -3.295, "energy_above_hull_meV_per_atom": 0, "cohesive_energy_eV_per_atom": 6.36, "band_gap_eV": 3.5, "gap_is_direct": true, "least_direct_gap_eV": 3.5, "density_g_per_cm3": 5.5, "volume_Å3_per_atom": 11.81, "magnetic_order": "none", "dimensions_of_bonding": 3, "is_polar": false, "nearest_neighbours_Å": {"Al–O": 1.91, "Nb–O": 1.98, "Sr–O": 2.75}, "neighbours": {"Sr": "12 O at 2.75 Å [SrO₁₂ cuboctahedron]", "Al": "6 O at 1.91 Å [AlO₆ octahedron]", "Nb": "6 O at 1.98 Å [NbO₆ octahedron]", "O": "1 Al at 1.91 Å, 1 Nb at 1.98 Å (Al–O–Nb 180°) and 4 Sr at 2.75 Å"}, "shortest_distances_of_other_pairs_Å": {"Sr–Al": 3.37, "Sr–Nb": 3.37, "Sr–Sr": 3.89, "Al–Nb": 3.89}, "lowest_mixture_of_other_formulas": [{"formula": "Sr5Nb4O15", "space_group": "P-3c1", "share_of_atoms": 0.6, "formation_energy_eV_per_atom": -3.215, "structure_is_from": "the Materials Project"}, {"formula": "Sr3Al4O9", "space_group": "P-1", "share_of_atoms": 0.4, "formation_energy_eV_per_atom": -3.296, "structure_is_by_analogy": true}], "energy_above_that_mixture_meV_per_atom": -47}, "notes_on_the_results": {"notes": ["Through its 12 O, Sr shares faces with 6 Sr, 4 Al and 4 Nb, and corners with 12 Sr. Through its 6 O, Al shares faces with 8 Sr, and corners with 6 Nb. Through its 6 O, Nb shares faces with 8 Sr, and corners with 6 Al.", "No moments survive from a start with parallel spins.", "The band gap is direct, at Γ."]}, "run_times": {"relaxation_and_ground_state": ["r²SCAN single point, 2 runs (10 atoms): 4 s (4×4×4 k-mesh, spin-polarised) and 5 s (7×7×7 k-mesh) on 4 vCPUs.", "r²SCAN relaxation (10 atoms, 4×4×4 k-mesh, 4 steps): 4 s on 4 vCPUs (Intel Xeon 6975P-C).", "r²SCAN single point with band energies, 2 runs (10 atoms, 4×4×4 k-mesh): 3 s (bands at 2 k-points) and 5 s (bands at 32 k-points) on 4 vCPUs.", "Together these used 84 vCPU-seconds."]}}